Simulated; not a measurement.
{"formula": "Fe2Co5Ir", "space_group": "I4/mmm", "property": "Bader charges", "method": {"name": "r²SCAN, with Bader's analysis of the density", "program": "our DFT code", "known_error": "In our tests on over 100 crystals, our DFT code's and VASP's mean charges of an element differed by 0.01 e in the median, and by about 0.3 e at most, in perchlorates, where our DFT code's match a calculation with all the electrons."}, "notes": ["Sites are numbered by element in the order of the structure's list, and are given only where an element's atoms differ by 0.05 e or more.", "A Bader charge is not an oxidation state: in a salt it's usually smaller, and in an alloy it also counts how the atoms share the space.", "Our own script averages the atoms' charges, and gives any maximum of the density on a bond between two like atoms of a non-metal or metalloid to those atoms.", "Electrons between the atoms, as in an electride, count as an atom's unless the density has a maximum there.", "The values leave out spin–orbit coupling.", "The remaining notes are on the crystal's structure and ground state.", "r²SCAN puts the magnetic metals Cr, Fe and Co too low in energy beside many of their compounds, so one that has been made can seem unstable, most of all where that element is among its competing phases.", "The magnetic orders were compared without spin–orbit coupling, which is strong on Ir, and can change which is lowest.", "r²SCAN can give a metal moments that are too large, or that the real one lacks, and can choose the wrong order."], "structure": {"cell": {"a": 3.978, "c": 11.817}, "sites": [["Fe", "4e", 0, 0, 0.2492], ["Co", "2a", 0, 0, 0], ["Co", "8g", 0, 0.5, 0.1309], ["Ir", "2b", 0, 0, 0.5]], "relaxed_in": "r²SCAN", "starting_structure": "a calculated one from the Alexandria database"}, "values": {"mean_charges_e": {"Fe": 0.29, "Co": 0.06, "Ir": -0.9}, "charges_of_unlike_sites_e": {"Co1": 0.23, "Co2": 0.02}, "mean_basin_volumes_Å3": {"Fe": 10.6, "Co": 10.9, "Ir": 17.5}}, "ground_state": {"method": "r²SCAN", "program": "our DFT code", "energy_above_hull_meV_per_atom": 22, "magnetic_order": "ferromagnetic"}, "run_times": {"this_property": ["Our DFT code, r²SCAN single point with Bader charges (8 atoms, 972 k-points, spin-polarised): 2.0 min on 4 vCPUs (Intel Xeon)."]}}